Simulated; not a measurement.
{"formula": "TlV3O6(SeO3)2", "space_group": "P6_3", "property": "effective masses", "method": {"name": "r²SCAN without spin–orbit coupling or phonons, as the bare bands' conductivity masses, averaged over each edge's carriers at 300 K", "program": "The DFT code and BoltzTraP2 26.3.1"}, "notes": ["A carrier's mass is the harmonic mean over directions.", "The distance to the next band is the least at one k-point, among the states within 0.1 eV of the edge.", "Spin–orbit coupling on its heavy atoms can change the masses markedly.", "Values are capped at 50 mₑ. A heavier mass is only rough, and the interpolation's noise can make it far too light.", "The remaining notes are on the crystal's structure and ground state.", "In our tests on thirteen oxides of pentavalent V, the gap in r²SCAN was from 13% narrower than the measured one to 30% wider, and more often wider."], "caution": "Some of these results are doubtful; see the notes after them.", "values": {"electron_mass_mₑ": 11, "electron_masses_by_direction_mₑ": {"in the ab plane": 8.9, "along c": 24}, "electron_density_of_states_mass_mₑ": 15, "effective_density_of_conduction_states_at_300_K_per_cm3": 1.5e+21, "conduction_bottom_at": "A", "distance_to_the_next_conduction_band_eV": 0.0, "hole_mass_mₑ": 4.1, "hole_masses_by_direction_mₑ": {"in the ab plane": 2.8, "along c": "over 50"}, "hole_density_of_states_mass_mₑ": 13, "effective_density_of_valence_states_at_300_K_per_cm3": 1.1e+21, "valence_top_at": "K", "distance_to_the_next_valence_band_eV": 0.0}, "structure": {"cell": {"a": 7.096, "c": 11.607}, "sites": [["Tl", "2b", "1/3", "2/3", -0.0379], ["V", "6c", 0.1233, 0.334, 0.3203], ["Se", "2a", 0, 0, 0.1013], ["Se", "2b", "1/3", "2/3", 0.5438], ["O", "6c", 0.0801, 0.5383, 0.2956], ["O", "6c", 0.1174, 0.8662, 0.1653], ["O", "6c", 0.1224, 0.8699, 0.8529], ["O", "6c", 0.1983, 0.7825, 0.4813]], "relaxed_in": "r²SCAN", "starting_structure": "a measured one from the Crystallography Open Database"}, "ground_state": {"method": "r²SCAN", "program": "dft", "energy_above_hull_meV_per_atom": 0, "magnetic_order": "none"}, "notes_on_the_results": {"notes": ["Two bands meet at the conduction bottom, to within 5 meV.", "Holes, whose edge lies at K: 2.75 mₑ in the ab plane and 390 along c, with a harmonic mean of 4.11. Their density-of-states mass, with all bands and valleys, is 12.7 mₑ. Two bands meet at the edge, to within 5 meV.", "HSE06 puts the conduction bottom at Γ, so the electrons' masses may differ from these.", "The remaining notes are on the crystal's structure and ground state.", "The crystal's relaxation moved far from the starting structure."], "on_the_method": {"known_error": "We have no test on bands as narrow as its electrons' and holes', whose masses depend strongly on the functional, and whose real carriers often hop as small polarons."}}, "run_times": {"this_property": ["r²SCAN single point with band energies, 4 runs (36 atoms, 32 k-points): from 19 s (bands at 24 k-points) to 3.3 min (bands at 320 k-points) on 16 vCPUs (AMD EPYC), summing to 7.6 min.", "r²SCAN single point with band energies (36 atoms, 32 k-points, bands at 2 k-points): 34 s on 4 vCPUs (AMD EPYC).", "BoltzTraP2, band interpolation and Boltzmann transport (36 atoms, 16 bands, 126 irreducible k-points): 4 s on 4 vCPUs (AMD EPYC).", "Together these used 2.1 vCPU-hours."]}}